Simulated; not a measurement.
{"formula": "Ba2MnAlS5", "space_group": "Cmc2_1", "property": "dielectric response", "method": {"name": "PBEsol+U (U = 3.9 eV on Mn) perturbation theory, at 0 K", "program": "dft", "known_error": "In our tests of PBEsol on magnetic insulators, nearly all with a U, the electronic permittivity was typically 17% above the measured one (17 crystals, whose mean errors ran from 5 to 40%), and the static one typically 15% off, mostly too high, and at worst by about 43% (19, many measured at room temperature)."}, "notes": ["The remaining notes are on the crystal's structure and ground state.", "r²SCAN+rVV10 can choose the wrong magnetic order, or give one to a crystal that really has none."], "caution": "The crystal's structure or ground state is in some doubt; see the notes after the results.", "structure": {"cell": {"a": 3.962, "b": 17.567, "c": 12.552}, "sites": [["Ba", "4a", 0, 0.119, 0], ["Ba", "4a", 0, 0.137, 0.3768], ["Mn", "4a", 0, 0.2094, 0.6622], ["Al", "4a", 0, 0.4297, 0.2504], ["S", "4a", 0, 0.0652, 0.6504], ["S", "4a", 0, 0.291, 0.0434], ["S", "4a", 0, 0.3105, 0.3117], ["S", "4a", 0, 0.3391, 0.6835], ["S", "4a", 0, 0.5015, 0.3937]], "relaxed_in": "r²SCAN+rVV10", "starting_structure": "a calculated one from the Alexandria database"}, "values": {"static_permittivity": null, "electronic_permittivity": null, "ionic_permittivity": null, "refractive_index": null, "principal_refractive_indices": null, "birefringence": null, "reflectance_below_the_gap": null, "electronic_polarisability_Å3_per_formula_unit": null, "static_permittivity_tensor": null, "electronic_permittivity_tensor": null, "born_charges_e": null, "infrared_active_frequencies_cm-1": null, "permittivity_that_each_adds": null, "other_optical_frequencies_cm-1": null, "highest_polar_longitudinal_frequency_cm-1": null}, "ground_state": {"method": "r²SCAN+rVV10", "program": "dft", "energy_above_hull_meV_per_atom": 82, "magnetic_order": "antiferromagnetic"}, "notes_on_the_results": {"notes": ["No permittivity is given. In r²SCAN+rVV10 the gap is under 0.3 eV, so the crystal was relaxed again in PBEsol+U, with a U of 3.9 eV on Mn. These results are for that crystal, and the structure that is given is the one from which it began. The new cell is 1.4% smaller. In PBEsol+U the crystal has no gap, so it screens a steady field completely.", "The remaining notes are on the crystal's structure and ground state.", "Calculated moments can open a gap as narrow as this crystal's in one that is really a metal, as r²SCAN's do in TaSe₂, though a real gap may also be wider."]}, "run_times": {"this_property": ["r²SCAN+U+rVV10 single point, 4 runs (18 atoms, spin-polarised): from 7 s (24 k-points) to 59 s (160 k-points) on 16 vCPUs, summing to 2.0 min.", "r²SCAN+U+rVV10 single point, 2 runs (18 atoms, 20 k-points, spin-polarised, light settings): 12 to 13 s each on 4 vCPUs (AMD EPYC).", "r²SCAN+U+rVV10 search for the lowest filling of the orbitals, 2 runs (18 atoms, 10 k-points, spin-polarised, light settings): 19 to 22 s each on 4 vCPUs (AMD EPYC).", "r²SCAN+U+rVV10 relaxation (18 atoms, 81 k-points, spin-polarised, 6 steps): 24 s on 16 vCPUs (AMD EPYC).", "PBEsol+U single point, 4 runs (18 atoms, spin-polarised): from 8 s (20 k-points, light settings) to 10 s (24 k-points) on 4 vCPUs (AMD EPYC), summing to 37 s.", "PBEsol+U single point (18 atoms, 240 k-points, spin-polarised): 60 s on 16 vCPUs (Intel Xeon).", "PBEsol+U search for the lowest filling of the orbitals, 2 runs (18 atoms, 10 k-points, spin-polarised, light settings): 11 to 19 s each on 4 vCPUs (AMD EPYC).", "PBEsol+U relaxation (18 atoms, 120 k-points, spin-polarised, 7 steps): 76 s on 16 vCPUs (Intel Xeon).", "PBEsol+U single point with band energies, 2 runs (18 atoms, 240 k-points, spin-polarised): 64 s (bands at 40 k-points) and 93 s (bands at 157 k-points) on 16 vCPUs (Intel Xeon).", "Together these used 2.1 vCPU-hours."]}}